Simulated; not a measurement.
{"formula": "Sr2RhO4", "space_group": "I4_1/acd", "property": "plasma frequency and Fermi velocity", "method": {"name": "r²SCAN", "program": "The DFT code and BoltzTraP2 26.3.1", "known_error": "In our tests on 28 metals, its plasma frequencies missed the measured ones by 13% in the median and were mostly too high, most of all in the magnets Fe and FeSn, at 1.7 and 2.6 times the measured."}, "notes": ["BoltzTraP2 interpolated the bands from 8514 irreducible k-points. The sums over the Fermi surface are at 300 K, without spin–orbit coupling. The plasma frequency is Drude's, unscreened. All electrons are taken to have one mean free path λ, which isn't calculated. Correlations that make electrons heavier are left out.", "These are the figures of the magnetic order that is given, and can change much with that order.", "The remaining notes are on the crystal's structure and ground state.", "Without a U, r²SCAN can turn an insulating oxide or halide with moments into a metal.", "r²SCAN can give a metal moments that are too large, or that the real one lacks, and can choose the wrong order."], "caution": "The crystal's structure or ground state is in some doubt; see the notes after the results.", "values": {"plasma_frequency_eV": 2.01, "rms_fermi_velocity_1e5_m_per_s": 2.37, "resistivity_times_mean_free_path_1e-16_ohm_m2": 31.5, "lowest_plasma_frequency_eV": 0.21, "highest_plasma_frequency_eV": 2.46, "resistivity_times_mean_free_path_along_best_axis_1e-16_ohm_m2": 21.1, "resistivity_times_mean_free_path_along_worst_axis_1e-16_ohm_m2": null, "spin_polarisation_of_current_percent": -100}, "structure": {"origin_choice": 2, "cell": {"a": 5.448, "c": 25.834}, "sites": [["Sr", "16d", 0, 0.25, 0.0508], ["Rh", "8a", 0, 0.25, 0.375], ["O", "16d", 0, 0.25, 0.2953], ["O", "16f", 0.2004, 0.4504, 0.125]], "relaxed_in": "r²SCAN", "starting_structure": "a calculated one from the Materials Project"}, "ground_state": {"method": "r²SCAN", "program": "dft", "energy_above_hull_meV_per_atom": 0, "magnetic_order": "ferromagnetic", "kind_of_order_is_decided_in_this_method": false}, "notes_on_the_results": {"notes": ["The plasma frequency is 2.46 eV in the ab plane and 0.21 along c, with a root mean square of 2.01.", "The resistivity times λ is 21.1 × 10⁻¹⁶ Ω m² in the ab plane and 2000 along c, with a harmonic mean of 31.5. A product of over 999 isn't given as a value, since it is only rough, and the k-mesh's noise can make it far too low.", "The mean plasma frequency is 0.01 eV for the majority spin and 2.01 eV for the minority spin, which add in squares. In these sums the two spins have 0.00 and 0.38 states per eV and atom. With one relaxation time, the current's spin polarisation is 100%, in favour of the minority spin.", "The remaining notes are on the crystal's structure and ground state.", "The magnetic order is undecided, since the lowest states are too close to rank with confidence.", "The Rh ions lie on a symmetry axis and, by a rough count from the net moment, may have their d level partly filled. Uniform strains that split it led to no clearly lower state, but no run started from a Jahn–Teller distortion that alternates from ion to ion. So r²SCAN could have missed a gap that needs such a distortion, or an order of the orbitals or charges.", "The ground state leaves out spin–orbit coupling, which is strong on Rh, and can change or remove the moments, and with them the order and any gap."]}, "run_times": {"this_property": ["r²SCAN single point with band energies, 44 runs (28 atoms, 256 k-points, spin-polarised): from 34 s (bands at 30 k-points) to 2.6 min (bands at 387 k-points) on 16 vCPUs (AMD EPYC), summing to 73 min.", "BoltzTraP2, band interpolation and Boltzmann transport, 6 runs (28 atoms, 18 bands): from 6 s (157 irreducible k-points) to 1.9 min (3,159 irreducible k-points) on 4 vCPUs (AMD EPYC), summing to 2.7 min.", "BoltzTraP2, band interpolation and Boltzmann transport (28 atoms, 18 bands, 8,514 irreducible k-points): 6.9 min on 32 vCPUs (AMD EPYC).", "Together these used 23 vCPU-hours."]}}